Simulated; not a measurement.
{"formula": "FeAl2", "space_group": "Cmcm", "property": "magnetic ordering temperature, exchange couplings and magnons", "method": {"name": "r²SCAN linear response, with a classical Monte Carlo", "program": "The DFT code and UppASD 6.0.2"}, "notes": ["The spins are turned slightly, with all the electrons free to relax, and the energy is mapped on E = −Σ J e·e over pairs of unit vectors, so a positive J favours parallel spins.", "The model leaves out anisotropy, which can hold a collinear order against a small gain.", "The Curie–Weiss temperature is much rougher than an ordering temperature, and can have the wrong sign where couplings compete.", "A coupling's neighbours are the number of such pairs that an atom of its first site has, on average.", "The remaining notes are on the crystal's structure and ground state.", "r²SCAN puts the magnetic metals Cr, Fe and Co too low in energy beside many of their compounds, so one that has been made can seem unstable, most of all where that element is among its competing phases.", "r²SCAN can give a metal moments that are too large, or that the real one lacks, and can choose the wrong order."], "caution": "Some of these results are doubtful; see the notes after them.", "values": {"curie_temperature_K": null, "mean_field_temperature_K": 548, "curie_weiss_temperature_K": 547, "model_keeps_the_order": false, "magnon_bandwidth_meV": null, "mean_spins_with_what_they_induce_μB": {"Fe": 1.64}, "chief_couplings": [{"pair": "Fe–Fe", "distance_Å": 2.98, "neighbours": 2, "J_meV": 18.1}, {"pair": "Fe–Fe", "distance_Å": 3.44, "neighbours": 2, "J_meV": 22.1}, {"pair": "Fe–Fe", "distance_Å": 3.84, "neighbours": 2, "J_meV": 10.8}, {"pair": "Fe–Fe", "distance_Å": 4.55, "neighbours": 4, "J_meV": -4.3}, {"pair": "Fe–Fe", "distance_Å": 4.55, "neighbours": 4, "J_meV": 3.5}, {"pair": "Fe–Fe", "distance_Å": 5.15, "neighbours": 4, "J_meV": 4.9}, {"pair": "Fe–Fe", "distance_Å": 6.19, "neighbours": 2, "J_meV": -3.5}, {"pair": "Fe–Fe", "distance_Å": 7.08, "neighbours": 8, "J_meV": 2.7}]}, "structure": {"cell": {"a": 3.44, "b": 12.038, "c": 3.838}, "sites": [["Fe", "4c", 0, 0.0948, 0.25], ["Al", "4c", 0, 0.4281, 0.25], ["Al", "4c", 0, 0.7474, 0.25]], "relaxed_in": "r²SCAN", "starting_structure": "a calculated one from the Alexandria database"}, "ground_state": {"method": "r²SCAN", "program": "dft", "energy_above_hull_meV_per_atom": 57, "magnetic_order": "ferromagnetic"}, "notes_on_the_results": {"notes": ["In this calculation it is a metal.", "All of one atom's couplings add up to: Fe +141 meV. The model fades them out between 12 and 24 Å, and each sum is of the faded ones, though the chief couplings are given whole.", "Cooled in UppASD, the model ends in a spiral with a period of about 48 Å, 0.22 meV per spin below this order. That gain is 0.3% of the cooled state's energy. In that state the Fe–Fe pairs at 2.98 Å that are parallel in this order have a mean cosine of +0.90, and the Fe–Fe pairs at 4.55 Å that are parallel in this order have a mean cosine of +0.92.", "In a classical Monte Carlo (UppASD) the cooled state orders at 418 K, against 548 K in mean field. Since that state isn't the collinear order that was calculated, only the mean-field figure, which is nearly the same for both, is given as a value.", "The response is on a k-mesh of 1,500 points, with a smearing of 0.1 eV.", "A metal's distant couplings converge slowly. In our test on 142 metals of up to 16 atoms, by the force theorem, a k-mesh 1.5 times as fine, with the couplings faded out by 36 Å, changed the mean-field temperature by a median 1%. It changed those stiffnesses and magnon speeds that we would give as values by a median 3%, and one in ten by over 14%, and it reversed the order's stability against small turns in 9 of the metals.", "The remaining notes are on the crystal's structure and ground state.", "The crystal lies 57 meV per atom above another structure of this formula, one built by analogy with a form of RuAl₂, in space group I4/mmm."]}, "run_times": {"this_property": ["r²SCAN single point (6 atoms, 216 k-points, spin-polarised, light settings): 9 s on 4 vCPUs (AMD EPYC).", "r²SCAN single point with exchange couplings (6 atoms, 1,500 k-points, spin-polarised): 14 min on 4 vCPUs (Intel Xeon).", "UppASD, classical Heisenberg Monte Carlo temperature scan with the model's ground state (2 spins and 1,458 couplings per cell, supercells of some thousands of spins): 15 min on 4 vCPUs (Intel Xeon).", "Together these used 1.9 vCPU-hours."]}}